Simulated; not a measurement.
{"formula": "CaGa2Al2", "space_group": "I4/mmm", "property": "phonon-limited electrical resistivity", "method": {"name": "Harmonic phonons and their coupling to the electrons by linear response in r²SCAN, without spin–orbit coupling, and then the Boltzmann equation, whose result our own script scales to the converged plasma energy", "program": "dft", "known_error": "In our tests it gave 0.35 to 1.6 times the measured resistivities of 37 compounds, and typically 0.85 times."}, "notes": ["The mesh of phonons stands for a supercell 12 Å wide. The electrons' smearing of 0.4 eV, with which the phonons were calculated, can hide a weak charge-density wave. For the sums over the Fermi surface, the phonons and their coupling were interpolated onto a much denser mesh.", "The resistivity that is given without an axis is the inverse of the conductivity's mean over directions, the mean free path is a mean too, and the plasma energy a root mean square.", "In our tests on 20 superconductors, λ in r²SCAN was typically 1.5 times the value inferred from experiment."], "values": {"resistivity_300K_microohm_cm": 24, "resistivity_by_axis_300K_microohm_cm": {"a": 20, "c": 50}, "resistivity_rise_300K_percent_per_K": 0.37, "resistivity_77K_microohm_cm": 4.0, "resistivity_of_8nm_wire_along_best_of_three_axes_300K_microohm_cm": 34, "current_weighted_mean_free_path_300K_nm": 8.3, "drude_lifetime_300K_fs": 9.2, "electronic_thermal_conductivity_by_wiedemann_franz_300K_W_per_m_K": 30, "plasma_energy_eV": 4.7, "plasma_energy_by_axis_eV": {"a": 5.2, "c": 3.2}, "root_mean_square_fermi_speed_1e6_m_per_s": 0.73, "states_of_both_spins_at_fermi_level_per_eV_per_atom": 0.31, "electron_phonon_coupling_lambda": 0.5, "transport_electron_phonon_coupling": 0.51, "phonon_energy_below_which_half_of_the_transport_coupling_lies_meV": 13, "phonon_energy_below_which_half_of_the_resistivity_at_77K_lies_meV": 11}, "structure": {"cell": {"a": 4.238, "c": 10.969}, "sites": [["Ca", "2a", 0, 0, 0], ["Ga", "4e", 0, 0, 0.3874], ["Al", "4d", 0, 0.5, 0.25]], "relaxed_in": "r²SCAN", "starting_structure": "a measured one from the Crystallography Open Database"}, "ground_state": {"method": "r²SCAN", "program": "dft", "energy_above_hull_meV_per_atom": 0, "magnetic_order": "none"}, "notes_on_the_results": {"notes": ["In μΩ cm, the resistivity is 1207 times the transport coupling, λ_tr, over the square of the plasma energy in eV, times 0.95 for how fully 300 K excites the phonons, and times 0.91 for the rest: the current favours the states that scatter least, and the bands change within kT of the Fermi level. The rise with temperature and the value at 77 K are by Ziman's formula, which at 77 K lay 10 to 80% above the full Boltzmann equation in our tests.", "The wire is a square one along a, the best of three directions at right angles, whose walls scatter every electron diffusely. Wires in other directions may differ: in our two tests on cubic metals, they gave up to 7% more in NiAl, and about twice as much in ReO₃.", "The mean free path isn't scaled to the converged plasma energy, and its convergence with the mesh for the Fermi surface wasn't checked. With an eighth of the points on the mesh for the Fermi surface, the resistivity comes out 1% lower, and the wire's differs by under 1%. The full mesh's density of states is within 3% of the converged one. The phonons' own mesh wasn't refined. At q = (0.5, 0, 0.5) in the reciprocal axes of the cell that is given, where a distortion would double the primitive cell, the phonons are merely interpolated, so an instability there could be missed."]}, "run_times": {"this_property": ["r²SCAN single point, 2 runs (5 atoms): 5 s (128 k-points) and 7 s (864 k-points) on 4 vCPUs (AMD EPYC).", "r²SCAN relaxation (5 atoms, 400 k-points, 3 steps): 10 s on 4 vCPUs (AMD EPYC).", "r²SCAN DFPT electron–phonon coupling with its ground state, Boltzmann resistivity and Eliashberg equations (5 atoms, 432 k-points, 16-point q-mesh, 8,192-point fine k- and q-mesh): 31 min on 16 vCPUs (AMD EPYC).", "Together these used 8.4 vCPU-hours."]}}